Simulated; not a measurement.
{"formula": "La3MgCu2", "space_group": "P4/mmm", "property": "orbital make-up of the electronic states", "method": {"name": "r²SCAN, with Löwdin's projections of the states", "program": "our DFT code", "known_error": "In our tests on 61 crystals, our DFT code and VASP agreed within 0.05 eV on a centre and 1 point on a share nine times in ten, but another choice of orbitals often changes a share by 10 to 60% of itself, and typically moves a centre by 0.1 eV, or by 0.3 for an early metal's d and 0.7 for a metal's p."}, "notes": ["Our DFT code projects the states on free atoms' orbitals, made orthogonal by Löwdin's method, and our own script averages over energy, so counts and shares are approximate.", "A shell's centre is the mean energy of the middle 80% of its filled states, over all its element's atoms, and its marks are the means around their 10% and 90% points. Its count includes its share of the bonds, so a formally empty shell has one too.", "Energies are from the Fermi level, and states are counted down to −12 eV, or −17 for La 5d. A shell may have gaps between its marks, so its centre is a mean and needn't be a level. Weight in a distant band can pull a mark far out, and the centre too.", "Densities of states are of both spins, and are converged to about 5%, except beside narrow peaks and in dips. Those at the Fermi level are averaged over about 0.1 eV, so beside a steep edge they take in its tail.", "The rest of the states lies in shells that aren't named, such as most elements' outer s, or in no orbital, as between the atoms. Most metals' empty p shells aren't projected on, so their neighbours' counts and shares take in part of that weight.", "The d shell of La is wide enough to take in part of the neighbours' states, so its weight in the filled states and at the Fermi level can be too high.", "The f shell of La is empty in the free atom, so its count is mixed in from other states, and its weight in the filled states and at the Fermi level depends much on the projection."], "structure": {"cell": {"a": 3.681, "c": 11.807}, "sites": [["La", "1a", 0, 0, 0], ["La", "2g", 0, 0, 0.3006], ["Mg", "1d", 0.5, 0.5, 0.5], ["Cu", "2h", 0.5, 0.5, 0.1578]], "relaxed_in": "r²SCAN", "starting_structure": "a calculated one from the Alexandria database"}, "values": {"filled_shells": {"La 5d": {"electrons_per_atom": 2.5, "centre_eV": -1.65, "lower_mark_eV": -3.6, "upper_mark_eV": -0.2}, "La 4f": {"electrons_per_atom": 0.2, "centre_eV": -1.24, "lower_mark_eV": -3.2, "upper_mark_eV": -0.1}, "Cu 3d": {"electrons_per_atom": 9.7, "centre_eV": -3.06, "lower_mark_eV": -3.4, "upper_mark_eV": -2.7}}, "states_at_the_fermi_level_per_eV_per_atom": 0.89, "mean_states_per_eV_per_atom_in_ranges_from_the_fermi_level": {"−1.5 to 0 eV": 0.72, "−0.3 to 0 eV": 0.78, "0 to 0.3 eV": 1.13, "0 to 1.5 eV": 1.15}, "shares_at_the_fermi_level_percent": {"La 5d": 70, "La 4f": 7, "Cu 3d": 5, "the rest": 18}, "states_at_the_fermi_level_per_eV_per_atom_of_its_element": {"La 5d": 1.24, "La 4f": 0.12, "Cu 3d": 0.14}}, "ground_state": {"method": "r²SCAN", "program": "our DFT code", "energy_above_hull_meV_per_atom": 42, "magnetic_order": "none"}, "notes_on_the_results": {"notes": ["Within 1.5 eV of the Fermi level the density of states, per eV and atom and averaged over about 0.1 eV, is highest (1.81) at the upper end of that range. Within 1.5 eV of the Fermi level it is lowest (0.28) at the lower end of that range."]}, "run_times": {"this_property": ["Our DFT code, r²SCAN single point with density of states (6 atoms, 300 k-points, 1,944-point k-mesh for the density of states): 38 s on 4 vCPUs (AMD EPYC)."]}}